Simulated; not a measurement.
{"formula": "Mg6MnPt5", "space_group": "Immm", "property": "relaxed structure and formation energy", "method": {"name": "r²SCAN", "program": "our DFT code", "known_error": "On magnetic metals in our tests, it missed measured formation enthalpies by 0.08 eV per atom and volumes by 2% on average. Its competing phases and elements may have used any of our builds. Put on one zero, their energies agreed within 0.13 meV per atom in nine of ten, but about one magnetic run in fifty ended in another state."}, "notes": ["A learned potential took the relaxation's first steps, and DFT finished it. No distortion of lower symmetry was looked for, except any that an order of spins or orbitals brings, so the crystal may be unstable against one.", "The values with spin–orbit coupling rest on a further run, with no atom moved and the spins started along c. All the others leave it out. In our tests on six compounds, our DFT code and VASP differed by 0.01 eV per atom on average in the coupling's effect on the formation energy.", "The hull is built from a list of measured and predicted phases of these elements, in the same method. Most of those were relaxed by a learned potential and then loosely by DFT, which in a few left the potential's cell as it was.", "In our tests the cohesive energies of 22 transition metals missed by 0.4 eV per atom on average, and a compound carries its elements' errors in proportion.", "The states at the Fermi level are averaged over about 0.1 eV.", "A label such as Mg1 counts that element's sites, in the structure's order.", "The formation energy is relative to hcp Mg, antiferromagnetic δ-Mn (lower in r²SCAN than its usual form) and fcc Pt.", "Our list of phases has no other structure of this formula, so none was compared.", "r²SCAN can give a metal moments that are too large, or that the real one lacks, and can choose the wrong order."], "structure": {"cell": {"a": 4.203, "b": 7.172, "c": 12.577}, "sites": [["Mg", "4g", 0, 0.2712, 0], ["Mg", "8l", 0, 0.2375, 0.329], ["Mn", "2b", 0, 0.5, 0.5], ["Pt", "2c", 0.5, 0.5, 0], ["Pt", "4i", 0, 0, 0.1526], ["Pt", "4j", 0.5, 0, 0.3258]], "relaxed_in": "r²SCAN", "before_relaxation": {"source": "a calculated one from the Alexandria database", "space_group": "Immm", "cell": {"a": 4.221, "b": 7.243, "c": 12.643}, "sites": [["Mg", "4g", 0, 0.2699, 0], ["Mg", "8l", 0, 0.2388, 0.3296], ["Mn", "2b", 0, 0.5, 0.5], ["Pt", "2c", 0.5, 0.5, 0], ["Pt", "4i", 0, 0, 0.1517], ["Pt", "4j", 0.5, 0, 0.326]]}}, "values": {"formation_energy_eV_per_atom": -0.78, "energy_above_hull_meV_per_atom": 33, "cohesive_energy_eV_per_atom": 4.27, "band_gap_eV": 0.0, "states_at_fermi_level_per_eV_per_atom": 0.24, "unenhanced_sommerfeld_coefficient_mJ_per_K2_per_mol_of_atoms": 0.56, "density_g_per_cm3": 10.3, "volume_Å3_per_atom": 15.79, "magnetic_order": "ferromagnetic", "kind_of_order_is_decided_in_this_method": true, "net_moment_μB_per_formula_unit": 3.85, "formation_energy_with_spin_orbit_eV_per_atom": -0.747, "band_gap_with_spin_orbit_eV": 0.0, "states_at_fermi_level_with_spin_orbit_per_eV_per_atom": 0.25, "dimensions_of_bonding": 3, "is_polar": false, "nearest_neighbours_Å": {"Mg–Pt": 2.67, "Mn–Pt": 2.85}, "neighbours": {"Mg1": "6 Pt (2 at 2.67, 2 at 2.73 and 2 at 2.74 Å), 2 Mn at 2.86 Å and 4 Mg at 3.01 Å", "Mg2": "7 Pt at 2.71 to 2.83 Å, 1 Mn at 2.86 Å and 4 Mg (2 at 2.90 and 2 at 3.01 Å)", "Mn": "4 Pt at 2.85 Å and 8 Mg at 2.86 Å [cuboctahedron]", "Pt1": "8 Mg (4 at 2.67 and 4 at 2.74 Å) and 4 Pt at 3.04 Å [distorted cuboctahedron]", "Pt2": "8 Mg (2 at 2.73, 2 at 2.80 and 4 at 2.83 Å), 2 Mn at 2.85 Å and 2 Pt at 3.03 Å [cuboctahedron]", "Pt3": "8 Mg (6 at 2.71 and 2 at 2.74 Å) and 4 Pt (2 at 3.03 and 2 at 3.04 Å) [cuboctahedron]"}, "lowest_mixture_of_other_formulas": [{"formula": "Mg3Pt2", "space_group": "C2/c", "share_of_atoms": 0.556, "formation_energy_eV_per_atom": -0.82, "structure_is_from": "our own calculations"}, {"formula": "MgPt", "space_group": "P4/mmm", "share_of_atoms": 0.333, "formation_energy_eV_per_atom": -0.912, "structure_is_by_analogy": true}, {"formula": "Mn3Pt", "space_group": "I4/mmm", "share_of_atoms": 0.111, "formation_energy_eV_per_atom": -0.479, "structure_is_by_analogy": true}], "energy_above_that_mixture_meV_per_atom": 33}, "run_times": {"relaxation_and_ground_state": ["The learned potential PET-OMat, first guess at the structure, which DFT may not use (12 atoms): 10 s on 4 vCPUs (AMD EPYC).", "Our DFT code, r²SCAN single point (12 atoms, 48 k-points, spin-polarised): 11 s on 4 vCPUs (AMD EPYC).", "Our DFT code, r²SCAN single point, 11 runs (spin-polarised): from 6 s (12 atoms, 288 k-points, light settings) to 69 s (48 atoms, 96 k-points, light settings) on 16 vCPUs, summing to 4.3 min.", "Our DFT code, r²SCAN relaxation, 3 runs (spin-polarised): from 18 s (12 atoms, 225 k-points, 5 steps) to 54 s (24 atoms, 240 k-points, 4 steps) on 16 vCPUs (AMD EPYC), summing to 93 s.", "Our DFT code, r²SCAN single point with band energies (12 atoms, 480 k-points, bands at 193 k-points, spin-polarised): 28 s on 16 vCPUs (AMD EPYC).", "Our DFT code, r²SCAN single point with density of states (12 atoms, 135 k-points, 1,080-point k-mesh for the density of states, spin-polarised): 20 s on 16 vCPUs (AMD EPYC).", "Our DFT code, r²SCAN+SOC single point with density of states (12 atoms, 135 k-points, 1,080-point k-mesh for the density of states): 47 s on 16 vCPUs (AMD EPYC).", "Together these used 2.0 vCPU-hours."]}}